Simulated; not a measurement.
{"formula": "SrBi2Nb2O9", "space_group": "Cmc2_1", "property": "Bader charges", "method": {"name": "r²SCAN, with Bader's analysis of the density", "program": "our DFT code", "known_error": "In our tests on over 100 crystals, our DFT code's and VASP's mean charges of an element differed by 0.01 e in the median, and by about 0.3 e at most, in perchlorates, where our DFT code's match a calculation with all the electrons."}, "notes": ["Sites are numbered by element in the order of the structure's list, and are given only where an element's atoms differ by 0.05 e or more.", "A Bader charge is not an oxidation state: in a salt it's usually smaller, and in an alloy it also counts how the atoms share the space.", "Our own script averages the atoms' charges, and gives any maximum of the density on a bond between two like atoms of a non-metal or metalloid to those atoms.", "The values leave out spin–orbit coupling."], "structure": {"cell": {"a": 24.981, "b": 5.573, "c": 5.591}, "sites": [["Sr", "4a", 0, 0.25, 0], ["Bi", "8b", 0.1998, 0.2188, 0.078], ["Nb", "8b", 0.0835, 0.2504, 0.4966], ["O", "4a", 0, 0.297, 0.4636], ["O", "8b", 0.0675, 0.0188, 0.7378], ["O", "8b", 0.0847, 0.4754, 0.1987], ["O", "8b", 0.1567, 0.1833, 0.4613], ["O", "8b", 0.2501, 0.479, 0.2829]], "relaxed_in": "r²SCAN", "starting_structure": "a calculated one from the Materials Project"}, "values": {"mean_charges_e": {"Sr": 1.63, "Bi": 1.98, "Nb": 2.86, "O": -1.26}, "charges_of_unlike_sites_e": {"O1": -1.36, "O2": -1.28, "O3": -1.26, "O4": -1.21, "O5": -1.23}, "mean_basin_volumes_Å3": {"Sr": 15.2, "Bi": 19.6, "Nb": 9.1, "O": 13.6}}, "ground_state": {"method": "r²SCAN", "program": "our DFT code", "energy_above_hull_meV_per_atom": 0, "magnetic_order": "none"}, "notes_on_the_results": {"notes": ["The remaining notes are on the crystal's structure and ground state.", "Without spin–orbit coupling, a wide gap in r²SCAN of an oxide of Bi is typically within about 10% of the measured edge of absorption."]}, "run_times": {"this_property": ["Our DFT code, r²SCAN single point with Bader charges (28 atoms, 100 k-points): 20 s on 16 vCPUs (AMD EPYC)."]}}